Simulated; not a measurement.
{"guest": "F", "face": "Al₃Sc(111)", "about": "F in place of Al, from the face inwards. That bears on whether it gathers at the face of a growing film of Al3Sc, or is buried in it. The face was cut from the crystal with a = 4.09 Å, with Al and Sc outermost.", "method": "Plane-wave PAW DFT in VASP 6.6.1, with its usual datasets at 450 eV. rev-vdW-DF2 made the structures, from the proposals of the learned potential PET-MAD. RPBE, BEEF-vdW and r²SCAN+rVV10 are single points on those, with all lengths scaled to each one's own lattice. The face is an ideal one, in a small cell with no other defect, and energies are electronic unless they say otherwise. The slab is Al54Sc18, 12.0 Å thick with its lowest 24 atoms held, in a cell of 0.87 nm² by 25.3 Å. Its k-mesh is 2×2 shifted for structures and 4×4 shifted for energies, which are extrapolated from a Gaussian smearing of 0.2 eV, and have a dipole correction. The slab's runs have no spin, and each state was tested for a magnet from one start in rev-vdW-DF2. Against rev-vdW-DF2's, lengths are +1.1% in RPBE, +0.1% in BEEF-vdW, -0.3% in r²SCAN+rVV10. The guest is counted from HF less ½ H2, in the gas, and the atom that it replaces from solid Al, which needn't be in equilibrium with this compound.", "search": "One Al atom was replaced in each of 3 of its planes. At each site, PET-MAD relaxed 32 starts up to 1.5 Å off the site, and DFT the lowest one or two that stayed within 2.4 Å of it and left the other atoms on theirs. Any structure in which whole planes of the film had slid was set aside, even if lower, since these values are for the unfaulted film. The guest may be lower between the atoms, on top of the face, or where a neighbour has filled the site, none of which is sought here, and nor is any barrier.", "known_errors": ["Our check against measurements, mostly quoted ones, had only lone atoms in pure metals, with no halogen and only two on a lattice site. It added the interstitials' zero-point energies. For the deepest H's energy against the enthalpy of solution in the bulk, in 14 cases (H), rev-vdW-DF2 was off by a mean 0.11 eV (24% of their mean size), and by 21% in the changes between them, which met our mark. The first figure is 42% in RPBE, 52% in BEEF-vdW and 23% in r²SCAN+rVV10. For the face's state against the deepest, beside the enthalpy of segregation, in 15 cases (C, S, Si and H), rev-vdW-DF2 was off by a mean 0.29 eV (23% of their mean size), and by 56% in the changes between them, which missed our mark. The first figure is 25% in RPBE, 25% in BEEF-vdW and 30% in r²SCAN+rVV10. Those on a lattice site were off by 0.70 eV (50%) and 0.75 eV (79%), against measurements that we had marked beforehand as weak.", "In random samples, the differences between a case's states and tops moved by a mean 0.01 eV (1% of their mean size) and at most 0.10 eV, in 174 cases, with two more k-points each way in rev-vdW-DF2. Lone atoms' formation energies then moved by a mean 0.01 eV (1% of their mean size) and at most 0.14 eV, in 171 cases. The Bader charges' grid wasn't tested.", "Our DFT code, a second code with its own datasets, differed on the energies between states and tops by a mean 0.02 eV (1% of their mean size) and at most 0.14 eV, in 122 cases, and in r²SCAN+rVV10 by a mean 0.02 eV (1% of their mean size) and at most 0.15 eV, in 122 cases. It didn't repeat the formation energies.", "On lattice sites, a larger slab moved those differences in rev-vdW-DF2 by a mean 0.11 eV (13% of their mean size) and at most 0.53 eV, in 18 cases, and the formation energies by a mean 0.09 eV (5% of their mean size) and at most 0.59 eV, in 20 cases.", "Between the atoms, a larger slab moved those differences in rev-vdW-DF2 by a mean 0.08 eV (4% of their mean size) and at most 0.37 eV, in 9 cases, and the formation energies by a mean 0.05 eV (4% of their mean size) and at most 0.20 eV, in 9 cases.", "With three times the starts, on the same potential, 1 of 119 states and 1 of 15 tops were new or over 0.05 eV lower."], "sites": [{"site_under_the_outermost_atoms_Å": 0.0, "the_guest_lies": "beside or over the vacancy, rather than in it", "formation_energy_eV": {"rev-vdW-DF2": -1.14, "RPBE": -0.91, "BEEF-vdW": -1.17, "r²SCAN+rVV10": -1.29, "range": "0.38 eV, 34% of their mean size", "signs": "agree"}, "energy_over_that_at_4.9_Å_eV": {"rev-vdW-DF2": -1.99, "RPBE": -2.1, "BEEF-vdW": -2.22, "r²SCAN+rVV10": -2.22, "range": "0.23 eV, 11% of their mean size", "signs": "agree"}, "in_rev-vdW-DF2": {"move_off_the_site_Å": 2.37, "height_over_the_clean_face's_outermost_atoms_Å": 1.06, "nearest_neighbours_Å": {"Al": [1.83], "Sc": [2.08]}, "bader_charge_e": -0.89, "largest_move_of_a_film_atom_Å": 0.2, "it_and_its_neighbours_Å": "F 0.00 0.00 1.06; Al 0.30 1.37 -0.12; Sc 0.35 -1.63 -0.18"}}, {"site_under_the_outermost_atoms_Å": 2.5, "the_guest_lies": "beside or over the vacancy, rather than in it", "formation_energy_eV": {"rev-vdW-DF2": 0.63, "RPBE": 1.02, "BEEF-vdW": 0.82, "r²SCAN+rVV10": 0.7, "range": "0.39 eV, 49% of their mean size", "signs": "agree"}, "energy_over_that_at_4.9_Å_eV": {"rev-vdW-DF2": -0.23, "RPBE": -0.17, "BEEF-vdW": -0.23, "r²SCAN+rVV10": -0.23, "range": "0.06 eV, 28% of their mean size", "signs": "agree"}, "in_rev-vdW-DF2": {"move_off_the_site_Å": 1.39, "height_over_the_clean_face's_outermost_atoms_Å": -1.46, "nearest_neighbours_Å": {"Al": [1.99], "Sc": [2.21, 2.23]}, "bader_charge_e": -0.96, "largest_move_of_a_film_atom_Å": 0.39, "it_and_its_neighbours_Å": "F 0.00 0.00 -1.46; Al -0.85 -0.21 0.34; Sc -1.50 1.25 -2.49; Sc 1.60 1.19 -0.45"}}, {"site_under_the_outermost_atoms_Å": 4.9, "the_guest_lies": "beside or over the vacancy, rather than in it", "formation_energy_eV": {"rev-vdW-DF2": 0.86, "RPBE": 1.19, "BEEF-vdW": 1.04, "r²SCAN+rVV10": 0.93, "range": "0.33 eV, 33% of their mean size", "signs": "agree"}, "in_rev-vdW-DF2": {"move_off_the_site_Å": 1.26, "height_over_the_clean_face's_outermost_atoms_Å": -3.88, "nearest_neighbours_Å": {"Al": [1.9], "Sc": [2.24]}, "bader_charge_e": -0.97, "largest_move_of_a_film_atom_Å": 0.21, "it_and_its_neighbours_Å": "F 0.00 0.00 -3.88; Al -1.12 -0.22 -2.36; Sc 1.45 1.20 -2.67"}}], "run_times": ["rev-vdW-DF2 single points on a crystal at several volumes in VASP, 2 runs (1 to 4 atoms): 364 to 396 s each on 16 vCPUs (AMD EPYC).", "RPBE single points on a crystal at several volumes in VASP, 2 runs (1 to 4 atoms): 19 to 30 s each on 16 vCPUs (AMD EPYC).", "BEEF-vdW single points on a crystal at several volumes in VASP, 2 runs (1 to 4 atoms): 347 to 408 s each on 16 vCPUs (AMD EPYC).", "r²SCAN+rVV10 single points on a crystal at several volumes in VASP, 2 runs (1 to 4 atoms): 100 to 170 s each on 16 vCPUs (AMD EPYC).", "a search with the learned potential PET-MAD, 4 runs (72 atoms): 59 to 93 s each on 16 vCPUs (AMD EPYC, Intel Xeon).", "rev-vdW-DF2 relaxation of a slab in VASP, with the learned potential PET-MAD choosing the steps, 8 runs (72 atoms): 397 to 802 s each on 16 vCPUs (AMD EPYC).", "rev-vdW-DF2 single point on a slab in VASP, with Bader's charges by critic2, 7 runs (72 atoms): 544 to 1,537 s each on 16 vCPUs (AMD EPYC, Intel Xeon).", "RPBE, BEEF-vdW and r²SCAN+rVV10 single points on a slab in VASP, 4 runs (72 atoms): 1,942 to 5,239 s each on 16 vCPUs (AMD EPYC, Intel Xeon).", "rev-vdW-DF2 test for spin in VASP, 4 runs (72 atoms): 728 to 1,142 s each on 16 vCPUs (AMD EPYC).", "rev-vdW-DF2 relaxation of a molecule, and its single points in four functionals, in VASP, 2 runs (2 atoms): 132 to 278 s each on 16 vCPUs (AMD EPYC, Intel Xeon)."]}